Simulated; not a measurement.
{"formula": "Sc2Co3Rh", "space_group": "P6_3/mmc", "property": "magnetic moments under pressure", "method": {"name": "r²SCAN, from cells of slightly less and more volume with the shape and atoms relaxed, at 0 K", "program": "dft", "known_error": "In our tests of r²SCAN on three strongly magnetic metals, the net moment's fall with pressure was within 12% of the measured one in two of them, but three times too small in YFe₂, and in 29 crystals whose d ln m/d ln V was 1 or more, another meta-GGA found no magnetic order in half, and typically differed by a factor of two in the rest."}, "notes": ["The remaining notes are on the crystal's structure and ground state.", "r²SCAN puts the magnetic metals Cr, Fe and Co too low in energy beside many of their compounds, so one that has been made can seem unstable, most of all where that element is among its competing phases.", "r²SCAN can give a metal moments that are too large, or that the real one lacks, and can choose the wrong order."], "structure": {"cell": {"a": 4.81, "c": 8.597}, "sites": [["Sc", "4f", "1/3", "2/3", 0.0723], ["Co", "6h", 0.8293, 0.6586, 0.25], ["Rh", "2a", 0, 0, 0]], "relaxed_in": "r²SCAN", "starting_structure": "a calculated one from the Alexandria database"}, "values": {"log_moment_slope_with_log_volume": 1.2, "hydrostatic_bulk_modulus_GPa": 146}, "ground_state": {"method": "r²SCAN", "program": "dft", "energy_above_hull_meV_per_atom": 61, "magnetic_order": "antiferromagnetic"}, "notes_on_the_results": {"notes": ["With 2% less and more volume (steps of 0.02 in ln V), and the shape and atoms relaxed, in the same magnetic order, the pressure changes by +3.06 and −2.80 GPa, which is a bulk modulus of 146 GPa. Each 1% of volume changes a by 0.30% and c by 0.40%.", "The integral of the spin density's size, which is 1.03 μB per atom, changes by −2.44% when squeezed and by +2.36% when stretched, so d ln m/d ln V is 1.20."]}, "run_times": {"this_property": ["r²SCAN relaxation in a fixed cell, 5 runs (12 atoms, 600 k-points, spin-polarised): from 23 s (1 step) to 1.7 min (3 steps) on 16 vCPUs (Intel Xeon), summing to 4.9 min."]}}